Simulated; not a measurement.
{"formula": "MnPt", "space_group": "P4/mmm", "property": "dilute substitutional solute", "of": {"solute": "Mo"}, "method": {"name": "r²SCAN supercell, relaxed in a fixed cell and corrected for its strain", "program": "dft", "known_error": "In pure non-magnetic metals, plain r²SCAN missed 22 measured heats of solution by 0.13 eV on average and up to 0.5, 32 changes of volume by 0.6 Å³ and up to 3.8, with transition metals' the worst, and 18 bindings with a vacancy by 0.07 eV and up to 0.2, and all three heats at saturation were 0.3 to 0.7 eV too high; no compound was checked; no magnet was checked in this functional."}, "notes": ["Those differ slightly, which adds to the error of any difference between the runs, and can by itself fail a check.", "One atom of Mo took the place of one of Mn or Pt in an antiferromagnetic supercell of 48 atoms that repeats every 9.3 Å, and the atoms were relaxed in the fixed cell. Each of two unlike sites was calculated.", "No site between the atoms was calculated. Each relaxation kept its starting symmetry, so a lower form with less would have been missed. Zero-point motion and the entropy of vibrations are left out.", "The values leave out spin–orbit coupling.", "The remaining notes are on the crystal's structure and ground state.", "r²SCAN can give a metal moments that are too large, or that the real one lacks, and can choose the wrong order.", "r²SCAN's large moments on Mn made several metals' volumes over 5% too large in our tests."], "values": {"replaces": "Mn", "heat_of_solution_from_its_element_eV": 0.27, "chemical_potential_of_the_replaced_atom_for_that_heat_from_its_element_eV": -1.23, "heat_of_solution_at_saturation_eV": 0.68, "change_of_volume_Å3_per_solute_atom": 2.6, "solute_moment_μB": 1.8}, "structure": {"cell": {"a": 2.834, "c": 3.659}, "sites": [["Mn", "1a", 0, 0, 0], ["Pt", "1d", 0.5, 0.5, 0.5]], "relaxed_in": "r²SCAN", "starting_structure": "a measured one from the Crystallography Open Database"}, "ground_state": {"method": "r²SCAN", "program": "dft", "energy_above_hull_meV_per_atom": 0, "magnetic_order": "antiferromagnetic"}, "notes_on_the_results": {"notes": ["Its heat of solution on Mn is 0.27 eV, counted from bcc Mo (space group Im-3m). That is for the growth of the host that favours the solute most, with a chemical potential, counted from the element at 0 K, of −1.23 eV for Mn, in equilibrium with solid Mn₃Pt₅ (structure by analogy). It would be 1.48 eV on Pt, in the growth that favours each. At saturation the heat on Mn is 0.68 eV, with chemical potentials, counted from the elements at 0 K, of 0.00 eV for Mo and −0.82 eV for Mn, in equilibrium with solid MoPt from the Materials Project. The higher that is, the less dissolves.", "Relaxing moves the nearest atoms: 8 Pt by 0.04 Å outwards on average; 4 Mn by 0.06 Å inwards on average. By the cell's stress and the host's bulk modulus, each atom of Mo would swell the crystal by 2.6 Å³, or 17% of a mean atom's volume. The Mo has a moment of 1.84 μB. A real solute's may fluctuate or be screened, which this calculation can't show, and its size and heat depend on it."]}, "run_times": {"this_property": ["Choice of a supercell: 3 s on 16 vCPUs (Intel Xeon).", "r²SCAN single point, 3 runs (4 atoms, 2,592 k-points, spin-polarised): 36 to 39 s each on 4 vCPUs (AMD EPYC), summing to 1.9 min.", "r²SCAN single point, 5 runs (48 atoms, spin-polarised): from 60 s (3×3×3 k-mesh) to 5.0 min (216 k-points) on 16 vCPUs, summing to 13 min.", "r²SCAN relaxation in a fixed cell, 4 runs (48 atoms, 3×3×3 k-mesh, spin-polarised, 4 steps): 70 s to 2.0 min each on 16 vCPUs (AMD EPYC), summing to 6.0 min.", "r²SCAN single point (48 atoms, 3×3×3 k-mesh, spin-polarised): 3.0 min on 16 vCPUs (AMD EPYC).", "Together these used 6.1 vCPU-hours.", "Its runs, timed or not, include those on the perfect crystal, but not any shared ones behind its elements' energies and its competing phases."]}}